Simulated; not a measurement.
{"molecule": "PO2", "what": "The cross section and rate for the ionisation of phosphorus dioxide by electrons, with its polarisability, in the gas", "formula": "O2P", "about": "Each species is calculated as one molecule in vacuum, in its lowest form found. Molecules are chosen to fill series, and some have never been made.", "series": ["The ions of MO2, in the gas"], "method": {"structure": "The lowest form found of the neutral, a doublet, from starts that the learned potential OrbMol-v2 proposed. It was relaxed in ωB97X-D3(BJ), in PySCF.", "cross_section": "The binary-encounter-Bethe (BEB) model of Kim and Rudd (Phys. Rev. A 50, 3954), a formula with no fitted constant, on the binding and kinetic energies of Hartree–Fock orbitals from PySCF 2.15.1. Those are in def2-TZVP. The level with the largest share (97%) of the orbital that ωB97X-D3(BJ)'s ion lacks is moved to ωB97M-V's vertical ionisation energy, as is any that lies above that, and the others keep Hartree–Fock's energies, which are often too deep. The rates depend strongly on those levels, so they're rougher than the peak. It's the total over all the ions that a collision gives, but leaves out excitation followed by autoionisation. Orbitals of like energies are listed together. Atoms beyond Ne have that basis uncontracted, and SBKJC core potentials, after Huo and Kim (Chem. Phys. Lett. 319, 576). Ionisation from those cores is left out.", "on_G₀W₀'s_levels": "The same sum, on ωB97X-D3(BJ)'s orbitals in that basis, with their binding energies from PySCF's G₀W₀ (density-fitted, by analytic continuation), and with no level moved. Each estimates a band of the photoelectron spectrum, without spin–orbit coupling, though beyond about 20 eV a real band often breaks up into satellites. Levels that DFT puts deeper than 40 eV only keep DFT's energies, and are marked so. A level's make-up is Löwdin's, in the free atoms' orbitals. Each spin has levels of its own, which only roughly stand for the ion's multiplets.", "dipole_and_polarisability": "ωB97M-V without its VV10 term, in PySCF, with all electrons in x2c-TZVPPall and diffuse functions. The polarisability is the electronic part alone, from the dipole in small static fields."}, "checks_against_measurements": ["On 13 measured peak cross sections of main-group molecules (etchants, CO2 and halides of Si, Ga, Ge and Sn), BEB on Hartree–Fock's levels is off by a mean of 1.54 Å² (20.6%), and it misses the limits that were set beforehand (20% in values, 50% in their differences, and 85% of those with the right sign). Its mean signed error is -9.8%, and its largest is 3.71 Å². Its differences between related molecules are 38% off, and 10 of the 11 that are clearly not zero have the right sign. On those 13, BEB on G₀W₀'s levels is off by 22.7%, and misses the limits too. On 7 more (alcohols, oxides of nitrogen and C2H2), which are too few to judge, the two are off by 12.5% and 20.6%, or 16.1% and 19.5% with a rough value for SiMe4.", "The rates, and the cross sections away from the peak, aren't checked.", "On 240 measured photoelectron bands up to 20 eV, of 50 small closed-shell molecules with no metal (matched in order), G₀W₀ is off by a mean of 0.24 eV (1.6%) and at most 1.0 eV, which passes the limit of 3% that was set beforehand. On 58 measured first bands of closed shells, many with heavy atoms, G₀W₀ is off by a mean of 0.15 eV (1.3%) and at most 0.5 eV, which passes the limit of 3% that was set beforehand. Radicals' aren't checked.", "On 16 measured polarisabilities (of hydrides, halides, three metallocenes and OsO4), ωB97M-V is off by a mean of 0.31 Å³ (3.6%), which passes the limit of 6% that was set beforehand, as do its trends. It had no case like this one, so this counts as unchecked."], "vertical_ionisation_energy_eV": {"ωB97M-V": 11.66, "PBE0-D3(BJ)": 11.77, "r²SCAN-D4": 11.65, "B2GP-PLYP-D3(BJ)": 11.49, "CCSD(T)": 11.42}, "Hartree–Fock_orbitals_[binding_eV,kinetic_eV,electrons]": [[13.1, 46.6, 1, "moved to the ionisation energy"], [13.9, 56.7, 1], [14.4, 57.7, 2], [14.9, 62.5, 1], [16.0, 44.2, 1], [16.5, 44.4, 2], [16.5, 61.0, 1], [17.5, 46.1, 1], [18.4, 63.1, 1], [19.8, 53.9, 1], [21.5, 48.7, 1], [36.3, 73.7, 1], [37.5, 75.9, 1], [37.8, 63.5, 1], [38.9, 65.8, 1], [560.8, 794.6, 4]], "BEB_cross_section_Å²": {"12 eV": 0.0121, "15 eV": 0.172, "20 eV": 1.01, "30 eV": 2.66, "50 eV": 4.27, "70 eV": 4.84, "100 eV": 4.97, "200 eV": 4.26, "500 eV": 2.65, "1000 eV": 1.65}, "its_peak": {"eV": 94, "Å²": 4.98}, "BEB_rate_coefficient_for_Maxwellian_electrons_m³_per_s": {"kT = 2 eV": {"value": 3e-17, "with_the_methods'_highest_and_lowest_ionisation_energies": [2.9e-17, 3.3e-17]}, "kT = 3 eV": {"value": 3.8e-16, "with_the_methods'_highest_and_lowest_ionisation_energies": [3.8e-16, 4e-16]}, "kT = 5 eV": {"value": 3.6e-15, "with_the_methods'_highest_and_lowest_ionisation_energies": [3.6e-15, 3.7e-15]}, "kT = 10 eV": {"value": 2.5e-14, "with_the_methods'_highest_and_lowest_ionisation_energies": [2.5e-14, 2.5e-14]}}, "on_G₀W₀'s_levels": {"G₀W₀_levels_[binding_eV,kinetic_eV,electrons,make-up]": [[11.7, 49.7, 1, "51% O 2p, 30% P 3s"], [13.0, 60.6, 1, "94% O 2p"], [13.4, 61.5, 3, "97% O 2p"], [15.2, 43.9, 2, "66% O 2p, 30% P 3p"], [15.3, 62.9, 1, "83% O 2p"], [15.7, 44.4, 2, "66% O 2p, 31% P 3p"], [16.2, 64.0, 1, "84% O 2p"], [18.1, 54.1, 1, "53% O 2p, 24% O 2s"], [19.0, 50.2, 1, "45% O 2p, 26% P 3s"], [31.1, 75.5, 1, "73% O 2s, 23% P 3p"], [31.8, 76.7, 1, "73% O 2s, 22% P 3p"], [32.4, 63.0, 1, "67% O 2s, 22% P 3s"], [33.2, 64.3, 1, "67% O 2s, 22% P 3s"], [524.3, 793.8, 4, "100% O 1s", "DFT's"]], "BEB_cross_section_Å²": {"12 eV": 0.0096, "15 eV": 0.265, "20 eV": 1.38, "30 eV": 3.2, "50 eV": 4.95, "70 eV": 5.52, "100 eV": 5.62, "200 eV": 4.76, "500 eV": 2.94, "1000 eV": 1.82}, "its_peak": {"eV": 90, "Å²": 5.64}, "BEB_rate_coefficient_for_Maxwellian_electrons_m³_per_s": {"kT = 2 eV": 4.2e-17, "kT = 3 eV": 5.2e-16, "kT = 5 eV": 4.7e-15, "kT = 10 eV": 3.1e-14}, "agreement": "Its first level, at 11.71 eV, is within 1% of ωB97M-V's vertical ionisation energy. Its peak is 13% above that on Hartree–Fock's levels, and its rate at kT = 3 eV is 37% above theirs."}, "in_ωB97M-V": {"dipole_moment_D": 1.53, "mean_polarisability_Å³": 4.28}, "atoms_in_ωB97X-D3(BJ)_Å": "P 0.000 0.000 0.000; O -1.379 -0.183 0.459; O 0.900 -0.748 -0.881", "run_times": ["ωB97X-D3(BJ) relaxations of a neutral species, with its vibrations, and its single points in four functionals and with spin–orbit coupling, and its ions at that structure, its Hartree–Fock orbitals and its dipole in small fields, in PySCF (3 atoms): 125 s on 4 vCPUs (AMD EPYC).", "ωB97X-D3(BJ) single points of a neutral and its cation, with the neutral's Hartree–Fock orbitals and G0W0 levels, in PySCF (3 atoms): 22 s on 4 vCPUs (AMD EPYC)."]}